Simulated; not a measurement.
{"guest": "C", "face": "tetragonal WSi₂(112)", "about": "C on the face and between the atoms under it. That bears on whether it gathers at the face of a growing film of WSi2, or is buried in it. The face was cut from the crystal with a = 3.23, c = 7.86 Å, with Si outermost. Its outer atoms shift off their symmetric places, in patterns that lie within 0.02 eV a cell of one another.", "coverage": "1 C atom in the cell, or 1.2 on each nm²", "method": "Plane-wave PAW DFT in VASP 6.6.1, with its usual datasets at 450 eV. rev-vdW-DF2 made the structures, from the proposals of the learned potential PET-MAD. RPBE, BEEF-vdW and r²SCAN+rVV10 are single points on those, with all lengths scaled to each one's own lattice. The face is an ideal one, in a small cell with no other defect, and energies are electronic unless they say otherwise. The slab is W20Si48, 10.4 Å thick with its lowest 20 atoms held, in a cell of 0.83 nm² by 24 Å. Its k-mesh is 3×2 shifted for structures and 4×4 shifted for energies, which are extrapolated from a Gaussian smearing of 0.2 eV, and have a dipole correction. The slab's runs have no spin, and each state was tested for a magnet from one start in rev-vdW-DF2. Against rev-vdW-DF2's, lengths are +0.5% in RPBE, +0.0% in BEEF-vdW, -0.6% in r²SCAN+rVV10. A depth is measured from the surface that a ball of radius 4 Å traces as it rolls over the film's nuclei. An atom is on the face where that is negative, shallow down to 2.15 Å, and deep from there to 4.3 Å.", "search": "PET-MAD relaxed 223 starts of the atom, on the face and under it, and found 23 minima that leave the other atoms on their sites. DFT relaxed the lowest few of each zone. A zone's state is the lowest that ended there. Any structure in which whole planes of the film had slid was set aside, even if lower, since these values are for the unfaulted film. PET-MAD then tried 96 bands between near minima, and 48 pushes of the atom. A top is the highest saddle that DFT converged on the lowest route that was found between two states, and was followed down on both sides. A route may begin at any site on the face whose depth is less than −0.8 Å, since moves along the face are taken to be easier. A lower state or route may exist, and a hop this near the face needn't have the bulk's barrier. Last, as a test, each buried state with a film atom over 0.6 Å off its clean site was shaken at random, by about 0.08 Å an atom, and relaxed again. One such shake can miss an unstable state.", "known_errors": ["Our check against measurements, mostly quoted ones, had only lone atoms in pure metals, with no halogen and only two on a lattice site. It added the interstitials' zero-point energies. For the deepest H's energy against the enthalpy of solution in the bulk, in 14 cases (H), rev-vdW-DF2 was off by a mean 0.11 eV (24% of their mean size), and by 21% in the changes between them, which met our mark. The first figure is 42% in RPBE, 52% in BEEF-vdW and 23% in r²SCAN+rVV10. For the face's state against the deepest, beside the enthalpy of segregation, in 15 cases (C, S, Si and H), rev-vdW-DF2 was off by a mean 0.29 eV (23% of their mean size), and by 56% in the changes between them, which missed our mark. The first figure is 25% in RPBE, 25% in BEEF-vdW and 30% in r²SCAN+rVV10. Those on a lattice site were off by 0.70 eV (50%) and 0.75 eV (79%), against measurements that we had marked beforehand as weak.", "For the barriers against measured ones, most of which are of diffusion in the bulk and were set beside the inner hop's, in 15 cases (C, H, N and O), rev-vdW-DF2 was off by a mean 0.24 eV (18% of their mean size), and by 34% in the changes between them, which missed our mark. The first figure is 17% in RPBE, 19% in BEEF-vdW and 19% in r²SCAN+rVV10.", "In random samples, the differences between a case's states and tops moved by a mean 0.01 eV (1% of their mean size) and at most 0.10 eV, in 174 cases, with two more k-points each way in rev-vdW-DF2. Lone atoms' formation energies then moved by a mean 0.01 eV (1% of their mean size) and at most 0.14 eV, in 171 cases. The Bader charges' grid wasn't tested.", "Our DFT code, a second code with its own datasets, differed on the energies between states and tops by a mean 0.02 eV (1% of their mean size) and at most 0.14 eV, in 122 cases, and in r²SCAN+rVV10 by a mean 0.02 eV (1% of their mean size) and at most 0.15 eV, in 122 cases. It didn't repeat the formation energies.", "On lattice sites, a larger slab moved those differences in rev-vdW-DF2 by a mean 0.11 eV (13% of their mean size) and at most 0.53 eV, in 18 cases, and the formation energies by a mean 0.09 eV (5% of their mean size) and at most 0.59 eV, in 20 cases.", "Between the atoms, a larger slab moved those differences in rev-vdW-DF2 by a mean 0.08 eV (4% of their mean size) and at most 0.37 eV, in 9 cases, and the formation energies by a mean 0.05 eV (4% of their mean size) and at most 0.20 eV, in 9 cases.", "With three times the starts, on the same potential, 1 of 119 states and 1 of 15 tops were new or over 0.05 eV lower."], "states": {"on the face": {"formation_energy_eV": {"from": "CH4 less 2 H2, in the gas", "rev-vdW-DF2": 2.13, "RPBE": 2.44, "BEEF-vdW": 2.17, "r²SCAN+rVV10": 2.34, "range": "0.31 eV, 14% of their mean size", "signs": "agree"}, "in_rev-vdW-DF2": {"depth_Å": -1.11, "height_over_the_clean_face's_outermost_atoms_Å": 0.44, "nearest_neighbours_Å": {"Si": [1.79, 1.8], "W": [2.12]}, "bader_charge_e": -1.9, "largest_move_of_a_film_atom_Å": 0.3, "strain_energy_of_the_film_without_its_guests_on_the_structures_mesh_eV": 0.4, "wavenumbers_cm-1": "443 521 807", "it_and_its_neighbours_Å": "C 0.00 0.00 0.44; Si 1.56 -0.05 -0.44; Si -1.14 -1.37 0.17; W -0.91 1.04 -1.17"}}, "shallow": {"formation_energy_eV": {"from": "CH4 less 2 H2, in the gas", "rev-vdW-DF2": 2.85, "RPBE": 3.32, "BEEF-vdW": 3.02, "r²SCAN+rVV10": 3.26, "range": "0.47 eV, 15% of their mean size", "signs": "agree"}, "energy_over_that_on_the_face_eV": {"rev-vdW-DF2": 0.71, "RPBE": 0.88, "BEEF-vdW": 0.85, "r²SCAN+rVV10": 0.92, "range": "0.21 eV, 25% of their mean size", "signs": "agree"}, "in_rev-vdW-DF2": {"depth_Å": 0.48, "height_over_the_clean_face's_outermost_atoms_Å": -1.08, "nearest_neighbours_Å": {"Si": [1.83, 1.87], "W": [2.21, 2.25, 2.25]}, "bader_charge_e": -2.02, "largest_move_of_a_film_atom_Å": 0.93, "strain_energy_of_the_film_without_its_guests_on_the_structures_mesh_eV": 1.91, "wavenumbers_cm-1": "425 496 754", "it_and_its_neighbours_Å": "C 0.00 0.00 -1.08; Si 0.05 -1.29 0.23; Si 0.00 1.82 -1.52; W 0.00 -0.77 -3.15; W -2.21 0.35 -1.22; W 2.22 0.35 -1.22"}}, "deep": {"formation_energy_eV": {"from": "CH4 less 2 H2, in the gas", "rev-vdW-DF2": 4.1, "RPBE": 4.56, "BEEF-vdW": 4.33, "r²SCAN+rVV10": 4.61, "range": "0.51 eV, 12% of their mean size", "signs": "agree"}, "energy_over_that_on_the_face_eV": {"rev-vdW-DF2": 1.96, "RPBE": 2.12, "BEEF-vdW": 2.16, "r²SCAN+rVV10": 2.26, "range": "0.30 eV, 14% of their mean size", "signs": "agree"}, "in_rev-vdW-DF2": {"depth_Å": 2.7, "height_over_the_clean_face's_outermost_atoms_Å": -2.92, "nearest_neighbours_Å": {"Si": [1.84, 1.96], "W": [2.2, 2.29, 2.29, 2.32]}, "bader_charge_e": -1.93, "largest_move_of_a_film_atom_Å": 1.25, "strain_energy_of_the_film_without_its_guests_on_the_structures_mesh_eV": 2.82, "wavenumbers_cm-1": "435 442 732", "it_and_its_neighbours_Å": "C 0.00 0.00 -2.92; Si -0.10 -0.90 -1.31; Si 0.01 1.72 -3.86; W 0.00 -0.64 -5.03; W -2.23 0.45 -3.09; W 2.24 0.46 -3.13; W 0.02 1.62 -1.26"}}}, "barriers": {"rates": "By transition-state theory for one atom, at kT/h over the highest in free energy of the top and the two states, with no tunnelling or count of equivalent paths. Only that atom vibrates, harmonically and as in rev-vdW-DF2, with modes under 50 cm⁻¹ raised to that. At a top it has the two modes across its own motion.", "°C": [200, 300, 400], "from the face to the shallow state": {"route": "PET-MAD's route has 4 saddles, of which DFT tried the highest 4. DFT tried the tops of 3 routes.", "inward": {"barrier_eV": {"rev-vdW-DF2": 1.13, "RPBE": 1.27, "BEEF-vdW": 1.25, "r²SCAN+rVV10": 1.32, "range": "0.19 eV, 15% of their mean size"}, "rev-vdW-DF2_zero_point_change_to_the_top_eV": -0.04, "rev-vdW-DF2_prefactor_at_300_°C_per_s": "1.1e+13", "log10_rate_constant_per_s": {"rev-vdW-DF2": [1.4, 3.5, 4.9], "RPBE": [-0.1, 2.2, 3.9], "BEEF-vdW": [0.2, 2.5, 4.1], "r²SCAN+rVV10": [-0.6, 1.8, 3.5], "range": [2.0, 1.7, 1.4]}}, "outward": {"barrier_eV": {"rev-vdW-DF2": 0.42, "RPBE": 0.39, "BEEF-vdW": 0.39, "r²SCAN+rVV10": 0.4, "range": "0.03 eV, 7% of their mean size"}, "rev-vdW-DF2_zero_point_change_to_the_top_eV": -0.04, "rev-vdW-DF2_prefactor_at_300_°C_per_s": "1.0e+13", "log10_rate_constant_per_s": {"rev-vdW-DF2": [8.9, 9.7, 10.2], "RPBE": [9.2, 9.9, 10.4], "BEEF-vdW": [9.1, 9.9, 10.4], "r²SCAN+rVV10": [9.1, 9.8, 10.3], "range": [0.3, 0.2, 0.2]}}, "top_in_rev-vdW-DF2": {"depth_Å": 0.18, "height_over_the_clean_face's_outermost_atoms_Å": -0.38, "nearest_neighbours_Å": {"Si": [1.84, 1.9, 2.13], "W": [2.31]}, "bader_charge_e": -1.95, "largest_move_of_a_film_atom_Å": 1.39, "strain_energy_of_the_film_without_its_guests_on_the_structures_mesh_eV": 2.09, "wavenumbers_cm-1": "320 769", "it_and_its_neighbours_Å": "C 0.00 0.00 -0.38; Si -1.45 0.64 0.54; Si 1.60 -0.93 0.04; Si -0.57 -1.73 -1.48; W 1.62 1.41 -1.22"}, "minima_on_its_two_sides_in_rev-vdW-DF2": {"outer": {"is": "on the face", "depth_Å": -1.1, "eV_against_the_top_on_the_structures_mesh": -1.08}, "inner": {"is": "shallow", "depth_Å": 0.43, "eV_against_the_top_on_the_structures_mesh": -0.08}}}, "from the shallow state to the deep state": {"route": "PET-MAD's route has 6 saddles, of which DFT tried the highest 3. DFT tried the tops of 3 routes.", "inward": {"barrier_eV": {"rev-vdW-DF2": 1.62, "RPBE": 1.64, "BEEF-vdW": 1.66, "r²SCAN+rVV10": 1.69, "range": "0.07 eV, 4% of their mean size"}, "rev-vdW-DF2_zero_point_change_to_the_top_eV": -0.05, "rev-vdW-DF2_prefactor_at_300_°C_per_s": "1.1e+13", "log10_rate_constant_per_s": {"rev-vdW-DF2": [-3.8, -0.8, 1.3], "RPBE": [-3.9, -0.9, 1.2], "BEEF-vdW": [-4.1, -1.1, 1.1], "r²SCAN+rVV10": [-4.5, -1.4, 0.8], "range": [0.7, 0.6, 0.5]}}, "outward": {"no_single_barrier_or_rate": "On PET-MAD the route passes a minimum 0.7 eV under this state, at a depth of 1.8 Å, from which it has to climb 0.9 eV. If it is that deep, it would hold the atom, and the top's height wouldn't give the time that this way takes.", "top_over_this_state_eV": {"rev-vdW-DF2": 0.37, "RPBE": 0.39, "BEEF-vdW": 0.35, "r²SCAN+rVV10": 0.35, "range": "0.04 eV, 11% of their mean size"}}, "top_in_rev-vdW-DF2": {"depth_Å": 2.66, "height_over_the_clean_face's_outermost_atoms_Å": -2.98, "nearest_neighbours_Å": {"Si": [1.83, 2.05, 2.18, 2.24], "W": [2.26, 2.28]}, "bader_charge_e": -1.96, "largest_move_of_a_film_atom_Å": 0.83, "strain_energy_of_the_film_without_its_guests_on_the_structures_mesh_eV": 1.99, "wavenumbers_cm-1": "376 468", "it_and_its_neighbours_Å": "C 0.00 0.00 -2.98; Si -1.21 0.77 -1.84; Si -0.76 -1.70 -3.83; Si 1.53 -0.43 -1.48; Si 1.57 -0.56 -4.47; W 1.45 1.73 -3.13; W -0.76 0.62 -5.04"}, "minima_on_its_two_sides_in_rev-vdW-DF2": {"outer": {"is": "shallow", "depth_Å": 1.6, "eV_against_the_top_on_the_structures_mesh": -1.3}, "inner": {"is": "with one of the film's atoms moved by over 1.5 Å", "depth_Å": 1.98, "eV_against_the_top_on_the_structures_mesh": -0.31}}}}, "doubts": ["Some of these results are doubtful; see the notes after them."], "notes_on_the_results": {"doubts": ["The deep state has one of the film's atoms 1.3 Å off its site, so its energy includes that rearrangement.", "The top before the shallow state may be too high, as another route couldn't be settled in DFT. Its proposed saddle didn't converge."]}, "run_times": ["rev-vdW-DF2 single points on a crystal at several volumes in VASP (3 atoms): 327 s on 16 vCPUs (Intel Xeon).", "RPBE single points on a crystal at several volumes in VASP (3 atoms): 76 s on 16 vCPUs (Intel Xeon).", "BEEF-vdW single points on a crystal at several volumes in VASP (3 atoms): 552 s on 16 vCPUs (AMD EPYC).", "r²SCAN+rVV10 single points on a crystal at several volumes in VASP (3 atoms): 250 s on 16 vCPUs (AMD EPYC).", "a search with the learned potential PET-MAD, 6 runs (68 to 69 atoms): 25 to 6,615 s each on 16 vCPUs (AMD EPYC, Intel Xeon).", "rev-vdW-DF2 relaxation of a slab in VASP, with the learned potential PET-MAD choosing the steps, 17 runs (68 to 69 atoms): 444 to 3,755 s each on 16 vCPUs (AMD EPYC, Intel Xeon).", "rev-vdW-DF2 single point on a slab in VASP, with Bader's charges by critic2, 6 runs (68 to 69 atoms): 518 to 834 s each on 16 vCPUs (AMD EPYC, Intel Xeon).", "RPBE, BEEF-vdW and r²SCAN+rVV10 single points on a slab in VASP, 6 runs (68 to 69 atoms): 2,102 to 3,207 s each on 16 vCPUs (AMD EPYC, Intel Xeon).", "rev-vdW-DF2 test for spin in VASP (68 atoms): 1,015 s on 16 vCPUs (AMD EPYC).", "rev-vdW-DF2 test for spin, force constants of a guest, and single point without it in VASP, 5 runs (69 atoms): 1,207 to 2,256 s each on 16 vCPUs (AMD EPYC, Intel Xeon).", "rev-vdW-DF2 search for a saddle in VASP, with the learned potential PET-MAD choosing the steps, 11 runs (69 atoms): 740 to 2,045 s each on 16 vCPUs (AMD EPYC, Intel Xeon).", "rev-vdW-DF2 band between two minima in VASP, with the learned potential PET-MAD choosing the steps, 2 runs (69 atoms): 1,231 to 4,136 s each on 32 vCPUs (AMD EPYC).", "rev-vdW-DF2 relaxations from a saddle's two sides in VASP, with the learned potential PET-MAD choosing the steps, 2 runs (69 atoms): 1,819 to 2,261 s each on 16 vCPUs (AMD EPYC, Intel Xeon).", "rev-vdW-DF2 relaxation of a molecule, and its single points in four functionals, in VASP, 2 runs (2 to 5 atoms): 132 to 153 s each on 16 vCPUs (AMD EPYC)."]}